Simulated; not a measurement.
{"material": "amorphous SiO₂/largely crystalline HfO₂ with an oxide layer of 50% Tb and 50% Tm", "family": "dipole layers between amorphous silica and largely crystalline hafnia", "design": {"dopant": "Tb", "codopant": "Tm", "share": 50}, "added_cations_1e14_per_cm2": {"Tb": 3.63, "Tm": 3.63}, "method": "Learned potentials made this structure. NEP89 quenched the two films, and PET-MAD relaxed them, and then, with every mass set to 25 u, melted the middle of the stack at 5000 K, held it at 3200 K for 4.5 ps, cooled it to 1400 K in 9 ps and then to 100 K, and relaxed it. r²SCAN in our DFT code at 500 eV (PAW, Γ point, dipole correction) then relaxed it for up to 12 steps, towards 0.12 eV/Å. Atoms tagged 0 stayed where the potentials put them, and those tagged 2 moved as one body. The undoped stacks' and crystalline oxides' values were calculated beforehand in our DFT code, with the same PAW files. A threshold shift is the vacuum step of a blank, which is the same stack with a layer of HfO₂, less this stack's. The learned potential is poor for open 4f shells, so it melted Y in place of Tb, and only the DFT relaxation tells the two apart. There Tb is trivalent, with its 4f electrons held in the core, so their levels are left out of the gap. The learned potential is poor for open 4f shells, so it melted Lu in place of Tm, and only the DFT relaxation tells the two apart. There Tm is trivalent, with its 4f electrons held in the core, so their levels are left out of the gap.", "check_against_measurements": "This method missed its check: for six elements, differences between mean shifts were 0.32 V off, where 0.25 was allowed and predicting no change gives 0.44. That supports a large change's direction, and not its size. The other quantities are unchecked. No measured shift was compared for Tb. No measured shift was compared for Tm.", "limits": "There is no silicon channel, gate metal or fixed charge, and the layer was put at the interface by hand. The potentials have no explicit long-range electrostatics. PET-MAD's energies favour large dipoles more than r²SCAN's do, so it probably exaggerates differences between layers. The slab's free faces can set its gap. The melt's height is fixed by an assumed volume for each oxide, which the added thickness mostly repeats.", "note": "This is one small glass. Its step scatters from glass to glass by 0.6 to 1.2 V, depending on the layer, so only the mean of many is a prediction. A state's shares are as our DFT code divides it among the atoms, and another division would give other shares.", "caution": "Some of these results are doubtful; see the notes after them.", "zero_of_the_shifts": "The blank only adds HfO₂ to HfO₂, which should shift nothing, yet its vacuum step lies 0.26 ± 0.05 V from that of the stack with no layer, for an unknown cause. So the zero of these shifts is unsure by about that much, and those from the blank were mostly more negative than the measured ones.", "threshold_shift_of_all_cells_V": {"mean": -0.295, "standard_error": 0.077, "cells": 128, "mean_from_the_stack_with_no_layer": -0.03}, "r2SCAN": {"vacuum_step_hafnia_less_silica_eV": -0.41, "slab_gap_eV": 4.462, "highest_filled_state_shares": {"O": 0.95, "Si": 0.0, "Hf": 0.03, "Tm": 0.0, "Tb": 0.02}, "lowest_empty_state_shares": {"O": 0.66, "Si": 0.17, "Hf": 0.03, "Tm": 0.08, "Tb": 0.06}, "threshold_shift_V": -0.617, "largest_force_left_eV_per_angstrom": 0.063, "dopants": {"Tb": {"effective_coordination_number": 5.24, "oxygen_bond_angstrom": 2.281, "share_of_its_oxygens_on_Si": 0.5, "share_of_its_oxygens_on_Hf": 0.5}, "Tm": {"effective_coordination_number": 5.32, "oxygen_bond_angstrom": 2.222, "share_of_its_oxygens_on_Si": 0.53, "share_of_its_oxygens_on_Hf": 0.42}}, "Si_O_Si_bridges": 42, "oxygens_on_one_Si": 12, "O_O_bonds": 0}, "structure_from_the_learned_potentials": {"cell_angstrom": [10.5, 10.5, 28.0], "elements": "O Si O Si O O O O O O Si O Si O O O O Si O Si O O O Si O O Si O O O O Si Si Si O O Si O Si O O O O O O O Si Si Si O Si O Si Si O Si O O O O Si O Si Si O O O O O O Si O O Hf O O O O O O O Hf O O Hf O O Hf Hf Hf Hf O O O O O Hf O O O O O Hf O Hf Hf Hf O Hf O Hf Hf O O O Hf O Hf Hf O O O O Hf O O O O O O Hf O O Hf O O Hf O O Hf Hf O O O O O Tm O O Tm O O Tm Tm Tb Tb O O O Tb O O Tb O", "tags": "10001100010110110101101110011001111100011100111000100111100001000000010011211212221112221112221121211221212112211211211221221222211222112112221111111111111111111111", "positions_angstrom": [[8.604, 2.076, 11.212], [8.499, 0.38, 6.302], [6.005, 5.307, 7.895], [9.253, 5.872, 6.837], [0.36, 4.525, 12.444], [7.125, 3.704, 9.596], [2.183, 1.842, 8.083], [8.112, 10.235, 7.746], [0.698, 2.908, 6.163], [6.275, 9.235, 9.563], [9.8, 2.844, 7.01], [8.926, 7.282, 13.027], [0.962, 1.754, 9.191], [5.594, 0.103, 7.276], [0.073, 5.568, 9.982], [4.351, 4.605, 12.558], [1.512, 9.627, 7.752], [6.421, 9.482, 11.185], [10.091, 1.973, 8.346], [9.668, 6.894, 9.607], [4.514, 3.987, 9.801], [7.318, 10.379, 5.29], [6.768, 1.176, 9.429], [0.847, 4.468, 10.922], [7.513, 1.295, 13.478], [7.854, 5.862, 6.005], [1.434, 7.113, 5.988], [1.132, 9.188, 11.977], [2.552, 8.576, 9.746], [1.994, 0.681, 5.723], [9.397, 4.352, 7.376], [1.152, 9.184, 10.397], [8.528, 0.865, 12.359], [0.286, 2.884, 15.189], [0.036, 2.508, 16.773], [6.443, 8.035, 11.952], [5.011, 2.874, 6.088], [5.503, 6.865, 5.787], [4.252, 7.87, 5.795], [8.33, 6.947, 10.479], [4.78, 1.576, 13.889], [1.075, 0.372, 10.106], [9.069, 6.907, 8.101], [4.816, 9.271, 5.079], [10.461, 8.295, 9.784], [2.438, 4.767, 10.997], [3.795, 3.89, 11.252], [2.5, 8.381, 8.143], [2.096, 2.129, 6.479], [8.59, 2.023, 6.28], [4.942, 1.49, 12.298], [5.71, 4.23, 5.506], [5.738, 3.947, 8.771], [7.716, 6.998, 11.96], [3.518, 2.22, 11.653], [7.195, 2.342, 10.454], [9.971, 0.426, 12.91], [1.685, 7.072, 7.608], [0.053, 6.23, 5.87], [9.991, 10.393, 5.996], [1.025, 9.971, 6.222], [0.897, 2.905, 10.346], [6.66, 10.376, 8.458], [6.28, 5.552, 6.294], [3.852, 8.416, 7.262], [5.303, 1.534, 5.206], [3.381, 3.003, 6.053], [5.571, 2.79, 7.632], [1.128, 8.597, 5.393], [7.236, 5.51, 12.389], [5.718, 0.02, 5.653], [2.946, 6.941, 5.302], [8.276, 2.649, 18.55], [8.255, 9.411, 17.306], [6.447, 9.274, 21.101], [6.309, 5.19, 17.296], [1.254, 5.328, 19.26], [6.445, 4.027, 21.102], [2.922, 2.678, 17.028], [8.198, 3.701, 22.913], [8.197, 8.953, 22.914], [4.695, 5.142, 21.396], [4.33, 4.258, 15.245], [1.219, 0.132, 19.278], [9.974, 1.504, 18.755], [9.946, 9.276, 21.098], [1.204, 1.259, 22.861], [8.196, 10.39, 21.388], [1.305, 4.085, 17.531], [2.966, 1.513, 18.805], [4.657, 4.003, 17.206], [9.949, 1.301, 20.906], [4.698, 1.259, 22.86], [2.944, 4.028, 21.103], [1.32, 1.92, 14.371], [9.996, 5.076, 17.375], [4.698, 10.389, 21.388], [4.675, 0.106, 19.225], [1.194, 3.699, 22.921], [1.262, 7.803, 18.928], [4.758, 2.62, 18.826], [6.446, 6.552, 20.911], [2.946, 7.805, 22.492], [1.213, 2.664, 19.017], [2.946, 2.552, 22.488], [2.927, 8.469, 14.884], [9.947, 2.555, 22.489], [5.226, 10.459, 11.755], [1.137, 9.329, 17.612], [1.192, 8.952, 22.915], [1.196, 5.14, 21.395], [10.041, 6.486, 18.788], [1.466, 7.238, 14.095], [2.949, 1.305, 20.9], [8.203, 0.121, 19.237], [2.979, 6.7, 18.756], [4.692, 3.699, 22.916], [6.295, 6.514, 18.792], [4.775, 9.311, 17.625], [9.95, 4.024, 21.102], [8.189, 1.262, 22.858], [4.632, 5.314, 19.245], [1.202, 6.512, 22.864], [1.195, 10.392, 21.387], [4.629, 7.837, 19.03], [2.951, 6.555, 20.908], [2.945, 9.28, 21.106], [9.946, 6.551, 20.911], [8.198, 6.511, 22.866], [6.303, 2.572, 16.667], [6.531, 1.583, 18.708], [6.445, 1.302, 20.902], [4.698, 8.949, 22.914], [6.447, 7.803, 22.493], [9.303, 3.21, 14.672], [7.674, 5.279, 15.064], [9.947, 7.807, 22.49], [6.472, 0.106, 17.336], [3.06, 8.089, 17.005], [6.444, 2.554, 22.486], [8.198, 5.141, 21.393], [4.697, 6.509, 22.87], [2.872, 0.114, 17.33], [2.944, 5.303, 17.294], [6.648, 8.102, 17.583], [1.08, 9.276, 15.619], [8.124, 4.028, 16.701], [4.102, 6.943, 14.332], [6.031, 2.461, 11.588], [9.025, 5.022, 13.53], [8.244, 9.641, 15.366], [7.892, 10.09, 11.519], [1.527, 0.826, 12.468], [3.161, 1.153, 15.342], [5.718, 5.487, 14.142], [6.482, 0.678, 15.17], [1.151, 4.281, 15.355], [2.708, 10.206, 13.771], [8.169, 5.785, 19.262], [2.528, 5.338, 13.967], [9.991, 0.063, 17.391], [4.621, 9.823, 15.588], [10.233, 8.826, 13.947], [9.652, 8.0, 17.564]]}, "structure_after_r2SCAN": {"cell_angstrom": [10.5, 10.5, 28.0], "elements": "O Si O Si O O O O O O Si O Si O O O O Si O Si O O O Si O O Si O O O O Si Si Si O O Si O Si O O O O O O O Si Si Si O Si O Si Si O Si O O O O Si O Si Si O O O O O O Si O O Hf O O O O O O O Hf O O Hf O O Hf Hf Hf Hf O O O O O Hf O O O O O Hf O Hf Hf Hf O Hf O Hf Hf O O O Hf O Hf Hf O O O O Hf O O O O O O Hf O O Hf O O Hf O O Hf Hf O O O O O Tm O O Tm O O Tm Tm Tb Tb O O O Tb O O Tb O", "tags": "10001100010110110101101110011001111100011100111000100111100001000000010011211212221112221112221121211221212112211211211221221222211222112112221111111111111111111111", "positions_angstrom": [[8.613, 2.069, 11.178], [8.499, 0.38, 6.302], [6.005, 5.307, 7.895], [9.253, 5.872, 6.837], [0.412, 4.539, 12.449], [7.132, 3.708, 9.58], [2.183, 1.842, 8.083], [8.112, 10.235, 7.746], [0.698, 2.908, 6.163], [6.266, 9.239, 9.56], [9.8, 2.844, 7.01], [8.924, 7.34, 13.028], [0.961, 1.757, 9.193], [5.594, 0.103, 7.276], [0.05, 5.564, 9.986], [4.327, 4.645, 12.545], [1.512, 9.627, 7.752], [6.413, 9.489, 11.184], [10.091, 1.973, 8.346], [9.666, 6.904, 9.611], [4.521, 3.994, 9.796], [7.318, 10.379, 5.29], [6.768, 1.182, 9.414], [0.853, 4.473, 10.913], [7.506, 1.319, 13.442], [7.854, 5.862, 6.005], [1.434, 7.113, 5.988], [1.143, 9.213, 11.976], [2.563, 8.583, 9.742], [1.994, 0.681, 5.723], [9.397, 4.352, 7.376], [1.163, 9.189, 10.402], [8.527, 0.875, 12.338], [0.282, 2.911, 15.213], [0.071, 2.531, 16.797], [6.429, 8.04, 11.949], [5.011, 2.874, 6.088], [5.503, 6.865, 5.787], [4.252, 7.87, 5.795], [8.334, 6.994, 10.482], [4.782, 1.601, 13.879], [1.082, 0.374, 10.09], [9.069, 6.907, 8.101], [4.816, 9.271, 5.079], [10.484, 8.29, 9.778], [2.44, 4.776, 10.916], [3.789, 3.915, 11.241], [2.5, 8.381, 8.143], [2.096, 2.129, 6.479], [8.59, 2.023, 6.28], [4.953, 1.512, 12.29], [5.71, 4.23, 5.506], [5.738, 3.947, 8.771], [7.723, 7.024, 11.964], [3.526, 2.246, 11.65], [7.202, 2.346, 10.437], [9.971, 0.454, 12.89], [1.685, 7.072, 7.608], [0.053, 6.23, 5.87], [9.991, 10.393, 5.996], [1.025, 9.971, 6.222], [0.888, 2.906, 10.348], [6.66, 10.376, 8.458], [6.28, 5.552, 6.294], [3.852, 8.416, 7.262], [5.303, 1.534, 5.206], [3.381, 3.003, 6.053], [5.571, 2.79, 7.632], [1.128, 8.597, 5.393], [7.278, 5.527, 12.396], [5.718, 0.02, 5.653], [2.946, 6.941, 5.302], [8.3, 2.692, 18.567], [8.278, 9.464, 17.334], [6.469, 9.328, 21.116], [6.302, 5.264, 17.283], [1.278, 5.372, 19.269], [6.466, 4.081, 21.117], [2.942, 2.721, 17.047], [8.219, 3.755, 22.928], [8.219, 9.006, 22.929], [4.717, 5.195, 21.411], [4.34, 4.274, 15.248], [1.245, 0.183, 19.294], [10.0, 1.556, 18.779], [9.968, 9.329, 21.113], [1.225, 1.312, 22.876], [8.217, 10.444, 21.403], [1.327, 4.13, 17.548], [2.986, 1.557, 18.823], [4.673, 4.049, 17.224], [9.971, 1.354, 20.922], [4.719, 1.312, 22.875], [2.965, 4.082, 21.118], [1.307, 1.952, 14.377], [10.024, 5.127, 17.383], [4.719, 10.442, 21.404], [4.693, 0.151, 19.24], [1.216, 3.752, 22.936], [1.28, 7.842, 18.947], [4.782, 2.664, 18.835], [6.468, 6.605, 20.926], [2.967, 7.858, 22.507], [1.236, 2.717, 19.042], [2.967, 2.606, 22.503], [2.93, 8.508, 14.923], [9.968, 2.608, 22.504], [5.22, 10.478, 11.742], [1.154, 9.375, 17.647], [1.213, 9.006, 22.93], [1.218, 5.193, 21.41], [10.059, 6.526, 18.803], [1.452, 7.276, 14.144], [2.97, 1.359, 20.916], [8.22, 0.17, 19.256], [2.996, 6.745, 18.767], [4.714, 3.753, 22.931], [6.311, 6.561, 18.807], [4.804, 9.353, 17.652], [9.971, 4.078, 21.117], [8.211, 1.316, 22.873], [4.651, 5.36, 19.253], [1.224, 6.565, 22.88], [1.217, 10.445, 21.402], [4.645, 7.882, 19.05], [2.972, 6.608, 20.923], [2.966, 9.333, 21.121], [9.967, 6.604, 20.926], [8.22, 6.564, 22.881], [6.33, 2.627, 16.686], [6.559, 1.628, 18.733], [6.466, 1.355, 20.917], [4.719, 9.002, 22.929], [6.469, 7.856, 22.508], [9.298, 3.252, 14.711], [7.708, 5.356, 15.084], [9.968, 7.861, 22.505], [6.493, 0.152, 17.362], [3.08, 8.129, 17.034], [6.466, 2.607, 22.501], [8.22, 5.194, 21.408], [4.718, 6.562, 22.885], [2.889, 0.16, 17.346], [2.962, 5.349, 17.295], [6.672, 8.157, 17.627], [1.099, 9.331, 15.658], [8.126, 4.103, 16.738], [4.096, 6.978, 14.365], [6.034, 2.476, 11.565], [9.079, 5.096, 13.57], [8.271, 9.7, 15.391], [7.886, 10.093, 11.513], [1.536, 0.853, 12.467], [3.166, 1.196, 15.361], [5.728, 5.526, 14.15], [6.502, 0.753, 15.197], [1.141, 4.312, 15.366], [2.698, 10.237, 13.791], [8.184, 5.809, 19.259], [2.531, 5.367, 13.99], [10.011, 0.108, 17.423], [4.64, 9.87, 15.608], [10.23, 8.888, 13.985], [9.66, 8.045, 17.6]]}, "notes_on_the_results": {"known_limit": "Where our DFT code holds a lanthanide's 4f shell in the core, it uses pslibrary's PAW files with an added f projector. That projector was set by agreement with VASP, so a repeat in VASP isn't wholly independent. "}, "run_times": ["melt and quench of 2 cells with the learned potential PET-MAD, 64 runs (164 atoms): 1,967 to 5,433 s each on 4 vCPUs (AMD EPYC, Intel Xeon).", "r²SCAN relaxation in our DFT code, 128 runs (164 atoms): 155 to 978 s each on 16 vCPUs (AMD EPYC, Intel Xeon).", "HSE06 single point in our DFT code, 4 runs (164 atoms): 608 to 1,750 s each on 16 vCPUs (AMD EPYC, Intel Xeon)."]}